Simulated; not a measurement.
{"formula": "TaZn", "space_group": "Cmme", "property": "plasma frequency and Fermi velocity", "method": {"name": "r²SCAN", "program": "The DFT code and BoltzTraP2 26.3.1", "known_error": "In our tests on 28 metals, its plasma frequencies missed the measured ones by 13% in the median and were mostly too high, most of all in the magnets Fe and FeSn, at 1.7 and 2.6 times the measured."}, "notes": ["BoltzTraP2 interpolated the bands from 1352 irreducible k-points. The sums over the Fermi surface are at 300 K, without spin–orbit coupling. The plasma frequency is Drude's, unscreened. All electrons are taken to have one mean free path λ, which isn't calculated. Correlations that make electrons heavier are left out."], "structure": {"cell": {"a": 3.63, "b": 4.217, "c": 8.4}, "sites": [["Ta", "4g", 0, 0.25, 0.1376], ["Zn", "4g", 0, 0.25, 0.6112]], "relaxed_in": "r²SCAN", "starting_structure": "a calculated one from the Alexandria database"}, "values": {"plasma_frequency_eV": 5.37, "rms_fermi_velocity_1e5_m_per_s": 7.12, "resistivity_times_mean_free_path_1e-16_ohm_m2": 13.0, "lowest_plasma_frequency_eV": 3.84, "highest_plasma_frequency_eV": 6.11, "resistivity_times_mean_free_path_along_best_axis_1e-16_ohm_m2": 9.64, "resistivity_times_mean_free_path_along_worst_axis_1e-16_ohm_m2": 28.1}, "ground_state": {"method": "r²SCAN", "program": "dft", "energy_above_hull_meV_per_atom": 119, "magnetic_order": "none"}, "notes_on_the_results": {"notes": ["The plasma frequency is 6.11 eV along a, 5.86 along b and 3.84 along c, with a root mean square of 5.37. On their own k-mesh, these sums have 0.35 states per eV and atom at the Fermi level.", "The resistivity times λ is 9.64 × 10⁻¹⁶ Ω m² along a, 10.9 along b and 28.1 along c, with a harmonic mean of 13.0."]}, "run_times": {"this_property": ["r²SCAN single point with band energies, 4 runs (4 atoms, 726 k-points): from 11 s (bands at 226 k-points) to 16 s (bands at 320 k-points) on 4 vCPUs (Intel Xeon), summing to 54 s.", "r²SCAN single point with band energies (4 atoms, 726 k-points, bands at 1,352 k-points): 7 s on 16 vCPUs (AMD EPYC).", "BoltzTraP2, band interpolation and Boltzmann transport, 3 runs (4 atoms, 4 bands): from 12 s (226 irreducible k-points) to 20 s (1,352 irreducible k-points) on 4 vCPUs (AMD EPYC), summing to 44 s.", "Together these used 8.4 vCPU-minutes."]}}